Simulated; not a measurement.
{"formula": "Ag2ZrTeO6", "space_group": "R-3", "property": "dielectric response", "method": {"name": "r²SCAN perturbation theory, at 0 K", "program": "dft", "known_error": "In our tests against measurements, in r²SCAN, electronic permittivities under 5, in transition metals' compounds, were typically 10% off (4 crystals), and static ones from 20 to 40 were 16% off (20, mostly measured at room temperature)."}, "notes": ["The indices and the reflectance, at normal incidence, hold well below the gap and above the vibrations, and the polarisability is by Clausius and Mossotti's relation. A single permittivity is a mean over directions, and the single index and the reflectance follow from the mean electronic permittivity. The principal indices are listed lowest first, and the birefringence is their spread.", "Tensors have x along a and y in the plane of a and b, and a Born tensor is that of the atom at its site's listed position, with a row for each direction of the field.", "The listed frequencies are harmonic, at Γ and transverse, with each degenerate set given once. Stability away from Γ wasn't calculated.", "The values leave out spin–orbit coupling.", "The remaining notes are on the crystal's structure and ground state.", "r²SCAN puts Cu's and Ag's filled d levels too high, so such a compound's gap is typically 0.8 to 1.5 eV too narrow, and can close."], "values": {"static_permittivity": 21.8, "electronic_permittivity": 4.84, "ionic_permittivity": 16.9, "refractive_index": 2.2, "principal_refractive_indices": [2.179, 2.21, 2.21], "birefringence": 0.031, "reflectance_below_the_gap": 0.141, "electronic_polarisability_Å3_per_formula_unit": 16.5, "static_permittivity_tensor": [[19.8, 0, 0], [0, 19.8, 0], [0, 0, 25.7]], "electronic_permittivity_tensor": [[4.88, 0, 0], [0, 4.88, 0], [0, 0, 4.75]], "born_charges_e": [{"site": "Ag", "mean": 1.35, "tensor": [[1.37, 0.01, 0], [-0.01, 1.37, 0], [0, 0, 1.31]]}, {"site": "Zr", "mean": 6.27, "tensor": [[6.28, -0.5, 0], [0.5, 6.28, 0], [0, 0, 6.25]]}, {"site": "Te", "mean": 6.33, "tensor": [[6.26, 0.37, 0], [-0.37, 6.26, 0], [0, 0, 6.45]]}, {"site": "O", "mean": -2.55, "tensor": [[-2.98, -0.57, 1.01], [-0.6, -2.11, 0.52], [1.01, 0.5, -2.55]]}], "infrared_active_frequencies_cm-1": [88, 122, 206, 215, 252, 314, 344, 360, 625, 643], "permittivity_that_each_adds": [0.9, 0.06, 5.03, 5.9, 1.33, 0.32, 0.17, 1.72, 0.57, 0.95], "other_optical_frequencies_cm-1": [74, 81, 113, 235, 379, 417, 600, 820], "highest_polar_longitudinal_frequency_cm-1": 773}, "structure": {"cell": {"a": 5.553, "c": 13.817}, "sites": [["Ag", "6c", 0, 0, 0.2497], ["Zr", "3a", 0, 0, 0], ["Te", "3b", 0, 0, 0.5], ["O", "18f", 0.0159, 0.438, 0.2467]], "relaxed_in": "r²SCAN", "starting_structure": "a calculated one, made by putting other elements into a structure from the Materials Project or the Crystallography Open Database and relaxing it with the learned potential PET-OMat"}, "ground_state": {"method": "r²SCAN", "program": "dft", "energy_above_hull_meV_per_atom": 2, "magnetic_order": "none"}, "notes_on_the_results": {"notes": ["Of the 16.9 that the ions add to the mean permittivity, 5.90 comes from the vibration at 215 cm⁻¹ (kinetic energy 63% O and 32% Zr), 5.03 from that at 206 cm⁻¹ (51% Zr and 49% O) and 1.72 from that at 360 cm⁻¹ (44% O, 43% Te and 12% Zr). The lowest vibration that adds 0.1 or more is at 88 cm⁻¹ (59% Ag, 16% Te, 12% Zr and 12% O), and adds 0.90. The polar vibrations' mean frequency, weighted by what each adds and taken over inverse squares, is 204 cm⁻¹.", "The lowest optical vibration's kinetic energy is 100% Ag, and the highest one's 100% O.", "The structure's symmetry forbids piezoelectricity."]}, "run_times": {"this_property": ["r²SCAN DFPT Γ-point phonons, permittivity and Born charges with their ground state (10 atoms, 5×5×5 k-mesh, further k-points of its own for the field's response): 17 s on 16 vCPUs (AMD EPYC)."]}}